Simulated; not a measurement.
{"formula": "ScHfTaO6", "space_group": "P4_2nm", "property": "refractive index and optical absorption", "method": {"name": "r²SCAN by independent particles, moved to HSE06's gap, without excitons, local fields, phonons or spin–orbit coupling", "program": "dft", "known_error": "In our tests on 54 crystals with direct gaps over 1.2 eV, it missed the refractive index measured below the gap by 3% on average, while Abbe numbers were about a quarter too high, and absorption near the edge was often only half the measured."}, "notes": ["The onsets share the error of HSE06's gap. In our tests on 35 oxides of early transition metals to which it gave over 4 eV, HSE06's gap was always wider than the measured one, mostly an edge of absorption, by 1.0 eV on average.", "The remaining notes are on the crystal's structure and ground state.", "In a wide-gap oxide of Ti, V, Nb, Ta, Mo or W, the gap in r²SCAN is typically 0 to 15% below the measured edge of absorption, by our tests."], "caution": "Some of these results are doubtful; see the notes after them.", "structure": {"cell": {"a": 4.789, "c": 9.481}, "sites": [["Sc", "2a", 0, 0, 0], ["Hf", "2a", 0, 0, 0.3329], ["Ta", "2a", 0, 0, 0.6671], ["O", "4c", 0.1904, 0.1904, 0.5073], ["O", "4c", 0.1931, 0.1931, 0.8248], ["O", "4c", 0.2046, 0.2046, 0.1698]], "relaxed_in": "r²SCAN", "starting_structure": "a calculated one from the Alexandria database"}, "values": {"refractive_index_at_long_wavelengths": 2.07, "electronic_permittivity": 4.29, "refractive_index_at_589_nm": 2.12, "refractive_index_at_589_nm_by_polarisation": {"across c": 2.08, "along c": 2.19}, "birefringence_at_long_wavelengths": 0.102, "birefringence_at_589_nm": 0.107, "abbe_number": 35, "onset_of_direct_absorption_at_1_per_μm_eV": 5.68, "onset_above_band_gap_eV": 0.57, "onset_of_direct_absorption_at_10_per_μm_eV": 5.73, "direct_absorption_at_589_nm_per_μm": 0, "efficiency_of_an_ideal_solar_cell_0.5_μm_thick_by_direct_absorption_percent": 0.0}, "ground_state": {"method": "r²SCAN", "program": "dft", "energy_above_hull_meV_per_atom": 29, "magnetic_order": "none"}, "notes_on_the_results": {"notes": ["Every transition is moved up by 1.16 eV, which makes the least direct gap 5.19 eV, as in HSE06. The band gap in HSE06 is 5.12 eV, and without phonons nothing is absorbed between the two.", "The transition across r²SCAN's least direct gap, at Γ, is forbidden or nearly so: its Kane energy 2|p|²/m is under 0.01 eV. The first transition at that point whose mean Kane energy is 1 eV or more lies 0.82 eV higher.", "Direct absorption that is under 1 per μm, but can still matter in a thick piece, begins at the least direct gap of 5.19 eV.", "The polarisations' onsets lie close together: their spread, from where one reaches 1 per μm to where all do, is 0.01 eV.", "Up to 12 eV, the mean ε₂, smoothed, has peaks of 6.6 at 7.1 eV and 4.4 at 10.5 eV.", "Spin–orbit coupling, which is left out, narrows the least direct gap by 0.05 eV, and may move the onsets by as much."]}, "run_times": {"this_property": ["HSE06 single point with band energies (18 atoms, 32 k-points, bands at 3 k-points): 27 s on 16 vCPUs (AMD EPYC).", "r²SCAN single point with independent-particle optics, 2 runs (18 atoms, 72 k-points): 19 s (1 k-point for the optics, 60 empty bands) and 4.8 min (80 empty bands) on 4 vCPUs (AMD EPYC).", "Together these used 28 vCPU-minutes."]}}